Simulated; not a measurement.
{"formula": "ZrPd", "space_group": "Cmcm", "property": "relaxed structure and ground state", "method": {"name": "optB86b-vdW", "program": "VASP 6.6.1", "in_general": "The crystal is relaxed with density functional theory in VASP, a plane-wave PAW code, using optB86b-vdW, a nonlocal van der Waals functional, with spin. DFT starts from a learned potential's guess (PET-MAD or PET-OMat) where that lies near the starting structure, and from the starting structure too where the guess goes far. A few collinear magnetic orders are tried wherever a moment survives, and the relaxation keeps the starting symmetry unless such an order lowers it. All this is at 0 K, for perfectly ordered crystals, without zero-point energy, spin–orbit coupling or a Hubbard U. VASP gives the energies, forces and stresses, and our own optimiser moves the atoms and the cell, with the stress corrected for the finite cutoff."}, "structure": {"cell": {"a": 3.347, "b": 10.343, "c": 4.352}, "sites": [["Zr", "4c", 0, 0.1417, 0.25], ["Pd", "4c", 0, 0.4113, 0.25]], "relaxed_in": "optB86b-vdW", "starting_structure": "a calculated one from the Materials Project", "before_relaxation": {"space_group": "Cmcm", "cell": {"a": 3.377, "b": 10.417, "c": 4.333}, "sites": [["Zr", "4c", 0, 0.1408, 0.25], ["Pd", "4c", 0, 0.4108, 0.25]]}}, "values": {"volume_Å3_per_atom": 18.83, "density_g_per_cm3": 8.71, "formation_energy_eV_per_atom": -0.674, "band_gap_eV": 0.0, "magnetic_order": "none"}, "notes_on_the_results": {"notes": ["Relaxed ZrPd: space group Cmcm, 4 atoms in the primitive cell, 18.83 Å³ per atom, 8.71 g/cm³", "Neighbours: Zr has 7 Pd (1 at 2.79, 4 at 2.80 and 2 at 2.91 Å) and 6 Zr (2 at 3.35 and 4 at 3.54 Å). Pd has 7 Zr (1 at 2.79, 4 at 2.80 and 2 at 2.91 Å) and 4 Pd (2 at 2.85 and 2 at 3.35 Å).", "Formation energy: −0.674 eV per atom, from hcp Zr (space group P6_3/mmc) and fcc Pd (space group Fm-3m, ferromagnetic in optB86b-vdW, unlike the real metal).", "Magnetism: no moments. No lower state came from starting with parallel spins.", "Band gap (optB86b-vdW): none, so it is a metal. The density of states at the Fermi level, averaged over about 0.1 eV, is 0.69 per eV per atom."]}, "run_times": {"this_calculation": ["VASP, optB86b-vdW single point, 3 runs (4 atoms, light settings): from 26 s (72 k-points, spin-polarised) to 53 s (320 k-points, spin-polarised) on 16 vCPUs, summing to 2.0 min.", "The learned potential PET-OMat, finite-difference Hessian to precondition DFT's relaxation, 2 runs (4 atoms): 8 s each on 4 vCPUs (Intel Xeon).", "VASP, optB86b-vdW relaxation, 2 runs (4 atoms): 5.0 min (240 k-points, 8 steps) and 6.9 min (1,536 k-points, 4 steps) on 16 vCPUs.", "VASP, optB86b-vdW single point with band energies (4 atoms, 576 k-points, bands at 256 k-points): 87 s on 16 vCPUs (AMD EPYC).", "Together these used 4.1 vCPU-hours."]}}